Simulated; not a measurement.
{"formula": "TiTa2Pt", "space_group": "P4_2/mmc", "property": "Bader charges", "method": {"name": "r²SCAN, with Bader's analysis of the density", "program": "our DFT code", "known_error": "In our tests on over 100 crystals, our DFT code's and VASP's mean charges of an element differed by 0.01 e in the median, and by about 0.3 e at most, in perchlorates, where our DFT code's match a calculation with all the electrons."}, "notes": ["A Bader charge is not an oxidation state: in a salt it's usually smaller, and in an alloy it also counts how the atoms share the space.", "Our own script averages the atoms' charges, and gives any maximum of the density on a bond between two like atoms of a non-metal or metalloid to those atoms.", "Electrons between the atoms, as in an electride, count as an atom's unless the density has a maximum there.", "The values leave out spin–orbit coupling."], "caution": "The crystal's structure or ground state is in some doubt; see the notes after the results.", "values": {"mean_charges_e": {"Ti": 1.11, "Ta": 0.62, "Pt": -2.35}, "mean_basin_volumes_Å3": {"Ti": 11.1, "Ta": 15.9, "Pt": 24.2}}, "structure": {"cell": {"a": 5.145, "c": 5.07}, "sites": [["Ti", "2e", 0, 0, 0.25], ["Ta", "4k", 0.2504, 0.5, 0.5], ["Pt", "2c", 0, 0.5, 0]], "relaxed_in": "r²SCAN", "starting_structure": "a calculated one from the Open Quantum Materials Database"}, "ground_state": {"method": "r²SCAN", "program": "our DFT code", "energy_above_hull_meV_per_atom": 8, "magnetic_order": "none"}, "notes_on_the_results": {"notes": ["The remaining notes are on the crystal's structure and ground state.", "The crystal lies 8 meV per atom above another structure of this formula, one from OQMD in space group Ama2."]}, "run_times": {"this_property": ["Our DFT code, r²SCAN single point with Bader charges (8 atoms, 640 k-points): 38 s on 4 vCPUs (Intel Xeon)."]}}